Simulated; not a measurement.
{"formula": "Y4CSe3", "space_group": "Cmmm", "property": "optical response and colour of a metal", "method": {"name": "r²SCAN", "program": "dft", "known_error": "In our tests on 21 metals, its reflectance near 633 nm missed the measured one by 4 percentage points in the median, but by 19 to 28 in copper, TiN and AuAl₂, and in an earlier test by 38 in VN."}, "notes": ["The spectrum is that of independent particles, without local fields or spin–orbit coupling. The free electrons' damping isn't calculated, but taken as 0.1 eV. The transitions between bands are smeared by 0.1 eV, and their lifetimes, which would smooth peaks and dips, are left out.", "A reflectance is a flat surface's at normal incidence, and the colour is that of its mirror reflection in daylight. They and ε are means over polarisations. The film is free-standing and has that mean ε, and the sunlight is AM1.5G. The sphere is far smaller than the wavelength, and a value for a range is a mean over photon energy. The dip is the lowest clear local minimum from 390 to 750 nm, and its place is only rough.", "The lowest plasmon is taken as the first energy at which ε₁ rises through zero with an ε₂ under 2, or under 5 if that zero is sharp. The strongest peak of energy loss can lie far higher. Over 8 eV ε₁ often grazes zero, so the plasmon can be many eV wide, and another zero could have counted. Its energy hasn't been tested against measurement."], "structure": {"cell": {"a": 8.076, "b": 11.277, "c": 3.904}, "sites": [["Y", "4g", 0.2891, 0, 0], ["Y", "4j", 0, 0.2771, 0.5], ["C", "2c", 0.5, 0, 0.5], ["Se", "2d", 0, 0, 0.5], ["Se", "4e", 0.25, 0.25, 0]], "relaxed_in": "r²SCAN", "starting_structure": "a calculated one from the Alexandria database"}, "values": {"unscreened_plasma_energy_of_free_electrons_eV": 3.23, "least_unscreened_plasma_energy_over_polarisations_eV": 2.98, "polarisation_of_plasmon_and_onset": "along c", "lowest_plasmon_eV": 16.76, "interband_onset_eV": null, "reflectance_percent": {"450 nm": 22, "550 nm": 24, "633 nm": 24, "650 nm": 25}, "permittivity_at_633_nm": {"ε1": 3.2, "ε2": 5.0}, "dip_in_reflectance": {"wavelength_nm": 410, "reflectance_percent": 21}, "interband_ε2": {"0.5 eV": 36, "0.75 eV": 16, "1 eV": 9.0, "1.25 eV": 4.6, "1.5 eV": 5.6, "2 eV": 4.7, "3 eV": 3.9, "5 eV": 7.7}, "colour_CIELAB": {"L*": 56, "a*": -4, "b*": 2, "C*": 4}, "sunlight_absorbed_by_an_opaque_piece_percent": 63, "daylight_through_a_10_nm_film_percent": 60, "width_of_hyperbolic_range_eV": 0.0, "absorption_of_a_small_sphere_in_water_um2_per_um3": {"400 to 700 nm": 16, "700 to 1350 nm": 16}, "mean_interband_ε2_from_800_to_2500_nm": 13}, "ground_state": {"method": "r²SCAN", "program": "dft", "energy_above_hull_meV_per_atom": 12, "magnetic_order": "none"}, "notes_on_the_results": {"notes": ["The free electrons' plasma energy is 3.23 eV (3.3 along a, 3.0 along b and 3.4 along c). The plasmon is given for light polarised along c, where the crystal conducts best. That polarisation's ε₁ first rises through zero at 1.81 eV, but with an ε₂ of 4.0 that is too damped to count as a plasmon. With such a loss a zero counts only if its width is under a fifth of its energy, and this one's width is 0.71 eV. The lowest zero that is sharp, or has little loss, is the plasmon at 16.76 eV.", "Up to 8 eV, the mean ε₂ of the transitions between bands has local peaks of 37 at 0.5 eV and 9.1 at 5.6 eV. For light polarised along c, the ε₂ of the transitions between bands is already over 1 at 0.3 eV, the lowest energy that is looked at, so no onset is given. A clear window, in which it stays under 1 just above the plasmon, is looked for only where the plasmon lies under 5 eV.", "At 633 nm, depending on the polarisation, it reflects 24% along a, 28% along b and 20% along c, a contrast of 7 points by the unrounded values.", "Between 0.5 and 5 eV, a small sphere of it in water absorbs with its most prominent peak at 1.16 eV, where its cross-section for each volume is 22 μm² per μm³ and ε is −2.8 + 3.6i for the polarisation that absorbs most. The sphere's plasmon needs ε₁ near −3.5 and a small ε₂.", "From 1.23 eV to 1.80 eV, ε₁ is negative for one polarisation and positive for another, and that is the widest of several such stretches. But to count as hyperbolic it has to be larger in size than ε₂ in both, and no such range is 0.05 eV wide. Within that stretch it comes nearest at 1.56 eV, where ε is 2.4 + 4.1i along a, 2.7 + 5.7i along b and −3.0 + 6.3i along c."]}, "run_times": {"this_property": ["r²SCAN single point with independent-particle optics (8 atoms, 336 k-points, 168-point k-mesh for the optics, 120 bands, k·p interpolation between the k-points): 58 s on 4 vCPUs (AMD EPYC)."]}}